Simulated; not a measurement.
{"property": "adsorption energy", "adsorbate": "HfCp(NMe2)3", "adsorbate_name": "(cyclopentadienyl)tris(dimethylamido)hafnium", "adsorbate_formula": "C11H23HfN3", "surface": "bare bixbyite Y₂O₃(111)", "series": ["Adsorption of compounds of Hf on bare bixbyite Y₂O₃(111), changing the ligands", "Adsorption of HfCp(NMe2)3 on bare oxides, changing the oxide", "Adsorption of HfCp(NMe2)3 on bixbyite Y₂O₃(111), changing how the surface is ended"], "definition": "The energy of the slab with one adsorbate, less those of the relaxed clean slab and the free adsorbate, so that a negative one means binding. It has no zero-point, thermal or spin–orbit term.", "method": "Plane-wave PAW DFT, with a dipole correction and Gaussian smearing of 0.01 eV, extrapolated to none. r²SCAN+rVV10 relaxed the slabs at a cutoff of 570 eV with the Γ point. rev-vdW-DF2, RPBE-D3, HSE06-D3 and ωB97M-V are self-consistent single points on those structures, at 510 eV (570 for ωB97M-V). D3 is the dftd3 library's, with zero damping for RPBE and Becke–Johnson damping for HSE06. The free adsorbate is in a box, at Γ, relaxed from a conformer that the learned potential OrbMol chose. The DFT code's cutoffs are the middle of a smooth edge, and its single points have its search for lower electronic states. The slab's runs have no spin, and that with the adsorbate was tested for a magnetic state.", "slab": "The slab was cut from the bulk crystal, with 3 trilayers, of which the lowest is held. Its back is bare and relaxed. Its cell has 72 O and 48 Y, and one adsorbate on one side, which is 0.52 per nm².", "search": "The learned potential PET-MAD with D3 and another learned potential proposed poses from 240 starts and 48 further moves. DFT took a few steps in 14 trials, and went on to relax 3. The search was for the whole molecule, and didn't look for its reactions, whose products may lie much lower. A further search with PET-MAD, from 80 more starts, let the molecule's ligands slip on its metal, and DFT's trials include its best whole poses. Starts were put in contact, so a barrier may lie between the gas and a structure here.", "known_errors": "Against 25 measured energies of small molecules on bare MgO, TiO₂ and ZnO, r²SCAN+rVV10 passed our check. It missed them by 0.12 eV on average (20% of their mean), always binding too strongly, and changes between like cases by 0.08 eV (23%). The other methods' errors in the energies were 9% in rev-vdW-DF2, 17% in RPBE-D3, 24% in HSE06-D3 and 19% in ωB97M-V. None of those adsorbates had Hf, so this case counts as unchecked. In 76 adsorptions of molecules on silicon and, less often, its oxide and nitride, mostly weak ones, the mean differences from our values corrected to CCSD(T) were 8% (0.05 eV) for r²SCAN+rVV10, 10% for rev-vdW-DF2, 12% for ωB97M-V, 15% for RPBE-D3 and 17% for HSE06-D3. In 70 random cases, two searches that were at least as thorough as this one differed by over 0.05 eV in five (by up to 1.2 eV, or about 50%), and in a sixth only one of them found a minimum with the molecule whole. So a lower structure is missed in a few per cent or more. In 25 cases, 1.3 to 2 times the area moved the energy by 0.02 eV on average (1%), and 0.19 at most. In 27 cases on nine crystalline faces, a slab half as thick again moved it by 0.01 eV on average (1%) and 0.08 at most, but on rutile TiO₂(110) the thickness moved it by up to 0.3 eV (12%).", "adsorption_energy_eV": {"r²SCAN+rVV10": -2.87, "rev-vdW-DF2": -2.35, "RPBE-D3": -2.33, "HSE06-D3": -3.18, "ωB97M-V": -3.14}, "agreement": "The 5 functionals agree on the sign. They span 0.85 eV, or 30% of r²SCAN+rVV10's value.", "log10_of_the_desorption_rate_per_s": {"about": "Only an estimate, which takes the binding energy for the barrier. Its prefactor of 1e16 per second is assumed, and could be off by two or three powers of ten. Each 0.1 eV of error in the energy is about another, and r²SCAN+rVV10 mostly binds too strongly, so the true rate is probably higher, and may lie outside the range. A reaction may come first.", "150 °C": {"r²SCAN+rVV10": -18, "range_over_the_functionals": [-22, -12]}, "300 °C": {"r²SCAN+rVV10": -9, "range_over_the_functionals": [-12, -4]}}, "in_r²SCAN+rVV10": {"geometry": {"about": "A bond here is a distance within 0.4 Å of the sum of two covalent radii, or 0.3 Å with H.", "binding": "Its Hf is bonded to 1 O of the surface; 2 of its N are each bonded to 1 Y of the surface; 1 of its C is bonded to 1 Y of the surface.", "bonds_to_the_surface": {"adsorbate Hf (which had bonds to 5 C and 3 N) to surface O (which had bonds to 3 Y)": {"ang": [2.03], "bond_index_ICOBI": [0.85]}, "adsorbate N (which had bonds to 2 C and 1 Hf) to surface Y (which had bonds to 5 O)": {"ang": [2.49, 2.56], "bond_index_ICOBI": [0.32, 0.29]}, "adsorbate C (which had bonds to 3 H and 1 N) to surface Y (which had bonds to 5 O)": {"ang": [3.05], "bond_index_ICOBI": [0.05]}}, "height_of_its_lowest_C_over_the_outermost_O_ang": 1.17, "its_most_changed_bonds_free_and_adsorbed_ang": {"Hf–N": [[2.047, 2.325], [2.036, 2.279], [2.042, 2.119]], "Hf–C": [[2.559, 2.516], [2.535, 2.503], [2.512, 2.54], [2.537, 2.558]], "C–N": [[1.457, 1.432], [1.447, 1.46], [1.445, 1.457], [1.447, 1.457]]}, "largest_move_in_the_slab_but_for_H_ang": {"O": 0.5}, "shortest_distance_to_its_periodic_images_ang": 6.69}, "parts_of_the_energy_eV": {"straining_the_slab": 0.99, "straining_the_adsorbate": 2.93, "joining_the_two_in_those_shapes": -6.79}, "rVV10's_term_within_the_whole_eV": -1.02, "bader_charges_e": {"net_on_the_adsorbate's_atoms": -0.18, "at_its_closest_bonds_before_and_after": {"adsorbate Hf (which had bonds to 5 C and 3 N)": [2.35, 2.45], "surface O (which had bonds to 3 Y)": [-1.46, -1.42], "adsorbate N (which had bonds to 2 C and 1 Hf)": [-1.26, -1.25], "adsorbate C (which had bonds to 3 H and 1 N)": [0.39, 0.31]}}, "dipole_of_the_free_adsorbate_debye": 0.21, "shift_of_the_vacuum_level_on_adsorption_eV": -0.13, "other_relaxed_structures": [{"binding": "Its Hf is bonded to 1 O of the surface; 2 of its N are each bonded to 1 Y of the surface.", "closest_bonds": ["adsorbate Hf (which had bonds to 5 C and 3 N) to surface O (which had bonds to 3 Y), 2.15 Å", "adsorbate N (which had bonds to 2 C and 1 Hf) to surface Y (which had bonds to 5 O), 2.54 Å"], "energy_from_the_same_zero_eV": -2.74}], "structure": {"about": "In Å, from the slab's nearest atom, with z along the outward normal.", "cell_ang": [[14.966, 0.0, 0.0], [-7.483, 12.961, 0.0], [0.0, 0.0, 32.0]], "adsorbate": ["Hf 0.14 0.81 1.86", "C 0.34 0.15 4.32", "C -0.97 -0.16 3.90", "C -0.88 -1.20 2.94", "C 0.48 -1.53 2.78", "C 1.23 -0.69 3.62", "H 0.62 0.91 5.04", "H -1.88 0.30 4.26", "H -1.70 -1.67 2.41", "H 0.88 -2.29 2.11", "H 2.30 -0.68 3.73", "C 1.00 3.88 1.60", "N 0.48 2.82 2.42", "C 0.10 3.38 3.71", "H 0.22 4.64 1.35", "H 1.79 4.47 2.09", "H 1.43 3.48 0.67", "H -0.56 2.71 4.25", "H 0.98 3.58 4.34", "H -0.43 4.34 3.60", "C -2.21 3.08 1.47", "N -2.00 1.64 1.45", "C -3.16 1.05 2.10", "H -1.56 3.61 0.76", "H -3.26 3.30 1.21", "H -2.06 3.54 2.45", "H -4.10 1.37 1.62", "H -3.14 -0.03 2.07", "H -3.25 1.38 3.15", "C 3.04 -0.33 1.15", "N 2.34 0.93 1.29", "C 3.29 1.80 1.96", "H 3.51 -0.66 2.09", "H 2.39 -1.14 0.82", "H 3.90 -0.23 0.44", "H 2.89 2.78 2.18", "H 4.21 1.95 1.35", "H 3.63 1.37 2.92"], "nearest_atoms_of_the_slab": ["O 0.00 0.00 0.00", "O 1.94 -3.21 -0.02", "Y -1.87 1.12 -0.98", "Y 1.74 1.06 -1.20", "Y -3.98 4.62 -0.89", "Y 3.81 -2.43 -0.93", "Y 0.09 4.77 -1.25", "O 2.22 -1.02 -1.80", "O 5.33 -0.92 -1.70", "O 0.01 2.51 -1.39", "O -3.65 -0.14 -0.61", "Y -5.35 1.31 -0.85", "Y 5.81 1.24 -1.07", "O -0.03 6.83 -0.49", "O 3.66 2.05 -1.47", "O 5.98 3.31 -0.49", "O -5.76 3.38 -0.36", "O 2.28 5.45 -1.39", "O -3.43 2.52 -1.66", "Y 0.32 -2.20 -1.07", "O -1.63 -2.92 -0.31", "O -2.01 5.22 -1.82", "Y 4.15 4.25 -1.28", "O -3.74 6.61 -0.02", "O 5.74 -3.34 -0.33", "Y -3.67 -2.32 -0.87"]}}, "orbital_levels_from_the_vacuum_eV": {"about": "A thin slab's edges differ from a thick crystal's, and may be those of either face. An empty level within 1.2 eV of the vacuum is left out.", "r²SCAN+rVV10": {"clean_slab_over_the_whole_zone": {"highest_filled": -5.7, "lowest_empty": -2.19}, "free_adsorbate": {"highest_filled": -4.55}, "with_the_adsorbate_on_the_mesh": {"highest_filled": -4.76, "lowest_empty": -2.01, "shares_of_those_on_the_adsorbate": [0.96, 0.03]}}, "HSE06": {"clean_slab_over_the_whole_zone": {"highest_filled": -6.37, "lowest_empty": -1.99}, "free_adsorbate": {"highest_filled": -5.15}, "with_the_adsorbate_on_the_mesh": {"highest_filled": -5.32, "lowest_empty": -1.81, "shares_of_those_on_the_adsorbate": [0.96, 0.02]}}}, "runs_below": "They are those on the slab with its adsorbate, and any that ran out of memory. The references' had like inputs, and are left out with their warnings. The first steps were stopped after six on purpose, which the DFT code can call a failure.", "run_times": ["run in the DFT code that needed more memory, 2 runs: 83 to 1,196 s each on 8 vCPUs (AMD EPYC, Intel Xeon).", "relaxations with a learned potential, and not DFT (158 atoms): 62 s on one shared H100.", "search for poses with the learned potential PET-MAD-S 1.6.0 and D3, 2 runs (158 atoms): 2,171 to 2,299 s each on 16 vCPUs (AMD EPYC, Intel Xeon).", "r²SCAN+rVV10 first steps from several poses in the DFT code, 4 runs (158 atoms): 540 to 1,760 s each on 8 vCPUs (AMD EPYC, Intel Xeon).", "r²SCAN+rVV10 relaxation, 3 runs (158 atoms): 78 to 520 s each on 8 vCPUs (AMD EPYC).", "r²SCAN+rVV10 single point, 2 runs (158 atoms): 269 to 1,429 s each on 16 vCPUs (AMD EPYC, Intel Xeon).", "rev-vdW-DF2 and RPBE single points (158 atoms): 111 s on 8 vCPUs (AMD EPYC).", "HSE06 single point (158 atoms): 1,131 s on 8 vCPUs (AMD EPYC).", "ωB97M-V single point (158 atoms): 3,434 s on 16 vCPUs (Intel Xeon)."]}